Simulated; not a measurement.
{"formula": "Sc2SeS2", "space_group": "Immm", "property": "point defect", "of": {"defect": "S vacancy"}, "method": {"name": "HSE06 supercell at one k-point, with the atoms held where r²SCAN left them after a search in PBEsol, and corrected for its size", "program": "VASP 6.6.1, with our DFT code for the band gap and the permittivities, and pydefect 0.10.1 for the correction", "known_error": "Seven anion vacancies' levels were 0.5 eV from measured ones on average."}, "notes": ["Charges from +2 to 0 were calculated, in a supercell of 50 atoms whose images lie 10.9 Å apart. There, at one mean-value k-point, away from Γ, VASP relaxed five defect structures with PBEsol, and then, with r²SCAN, the best at each charge that the defect held. A relaxation stops, often at its first step in the second functional, once it is predicted to gain under 4 meV more in the first or 8 meV in the second, and that gain is counted. One that runs out of steps may have up to 50 meV left. The size correction (after Kumagai and Oba) uses a static permittivity of 15 to 22 by axis.", "The remaining notes are on the crystal's structure and ground state.", "The gap in r²SCAN is typically 20 to 30% too narrow, by our tests."], "caution": "Some of these results are doubtful; see the notes after them.", "structure": {"cell": {"a": 3.765, "b": 5.112, "c": 11.86}, "sites": [["Sc", "4i", 0, 0, 0.1631], ["Se", "2b", 0, 0.5, 0.5], ["S", "4j", 0.5, 0, 0.3098]], "relaxed_in": "r²SCAN", "starting_structure": "a calculated one, made by putting other elements into a structure from the Materials Project or the Crystallography Open Database and relaxing it with the learned potential PET-OMat"}, "values": {"host_band_gap_eV": 2.13, "stable_charges": [2, 1, 0], "further_charges_may_be_stable": true, "transition_levels": [{"charges": "+2/+1", "above_valence_band_eV": 1.69, "below_conduction_band_eV": 0.44}, {"charges": "+1/0", "above_valence_band_eV": 2.07, "below_conduction_band_eV": 0.06}]}, "ground_state": {"method": "r²SCAN", "program": "our DFT code", "energy_above_hull_meV_per_atom": 13, "magnetic_order": "none"}, "notes_on_the_results": {"notes": ["VASP then ran HSE06 on three of the defect's structures and on the perfect cell, with the atoms held. Those are the states that were stable in r²SCAN or might become so, and the hybrid hasn't tested any other charge. The valence-band top is the perfect cell's highest level, moved by r²SCAN's step from its k-point to the true top, and the gap of 2.1 eV is HSE06's by our DFT code.", "As the Fermi level rises through the gap, the defect's charge goes from +2 to +1, then 0. (+2/+1) lies 1.69 eV above the valence-band top and 0.44 eV below the conduction-band bottom. (+1/0) lies 2.07 eV above the valence-band top and 0.06 eV below the conduction-band bottom. No negative state was found to be stable in the gap.", "Counting from the valence-band top, the study from r²SCAN's energies, in the same gap, has (+2/+1) at 1.55 eV; (+1/0) at 1.92 eV.", "At a charge of +2, its 4 nearest Sc (at first 2.57 Å away) move about 0.3 Å outwards. At a charge of +1, with one unpaired electron and 79% of the atoms' spin on four Sc, its 4 nearest Sc (at first 2.57 Å away) move about 0.15 Å outwards. At a charge of 0, its 4 nearest Sc (at first 2.57 Å away) move about 0.05 Å outwards.", "No run was made at a negative charge, since the search stops where PBEsol shows no level of the defect's own for more electrons, so such a state isn't ruled out."]}, "run_times": {"this_property": ["Our DFT code, r²SCAN single point (5 atoms, 72 k-points): 5 s on 4 vCPUs (AMD EPYC).", "Our DFT code, HSE06 single point with band energies (5 atoms, 72 k-points, bands at 3 k-points): 80 s on 16 vCPUs (AMD EPYC).", "Our DFT code, r²SCAN single point with band energies (5 atoms, 243 k-points, bands at 4 k-points): 9 s on 4 vCPUs (AMD EPYC).", "Our DFT code, r²SCAN DFPT Γ-point phonons, permittivity and Born charges with their ground state (5 atoms, 144 k-points, further k-points of its own for the field's response): 17 s on 16 vCPUs (AMD EPYC).", "pydefect, finite-size charge corrections, 7 runs: 2 to 3 s each on 4 vCPUs, summing to 18 s.", "Its runs, timed or not, include those on the perfect crystal, and the semilocal search for the defect's structures."]}}